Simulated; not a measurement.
{"formula": "TaO(AsO4)", "space_group": "P4/n", "property": "lattice thermal conductivity", "of": {"temperature_K": 600}, "method": {"name": "the phonons' Boltzmann equation with three-phonon, four-phonon and isotope scattering, and wave-like tunnelling between branches, on forces from r²SCAN", "program": "The DFT code, phono3py 4.13 and FourPhonon 1.3, with our own scripts for the force constants", "known_error": "In our test of r²SCAN near 300 K on 44 crystals that are bonded in three dimensions, it lay typically 13% above single crystals' measured values and 50% above polycrystals', and one in ten was off by a factor of 2."}, "notes": ["The crystal is taken as perfectly ordered, and any mixing of its elements on one kind of site, as in a solid solution, would usually lower the conductivity, and greatly if their masses differ widely.", "The conductivity is a mean over directions, for the perfect lattice as it is at 0 K, whether or not that survives to this temperature.", "The force constants were fitted to the forces in 100 randomly displaced supercells, with Born charges found by perturbation theory with r²SCAN.", "The strongest bonds set the cubic forces' share, which says little of a loosely held atom.", "The carriers' medians are weighted by the heat that each mode carries, and that of the free path needn't be the product of the other two. These medians follow whichever modes still carry the heat, so more scattering can raise them.", "Branches are counted from the lowest at each wavevector.", "The phonons' mesh has 539 wavevectors, and a listed mode's share of the heat is that of all its equivalent wavevectors together. The modes nearest Γ also stand for the longer waves that the mesh misses, so their shares, and those of the lowest frequencies, depend on the mesh.", "Tunnelling between branches is in the conductivity, and is left out of the shares of the heat and of the medians.", "An element's sites are numbered in the order in which the structure lists them.", "Wavevectors q are in the reciprocal axes of the conventional cell.", "The values leave out spin–orbit coupling.", "The remaining notes are on the crystal's structure and ground state.", "In a wide-gap oxide of Ti, V, Nb, Ta, Mo or W, the gap in r²SCAN is typically 0 to 15% below the measured edge of absorption, by our tests."], "caution": "The crystal's structure or ground state is in some doubt; see the notes after the results.", "structure": {"origin_choice": 2, "cell": {"a": 6.61, "c": 3.969}, "sites": [["Ta", "2c", 0.25, 0.25, 0.2747], ["As", "2a", 0.25, 0.75, 0], ["O", "2c", 0.25, 0.25, 0.7348], ["O", "8g", 0.0458, 0.7004, 0.7638]], "relaxed_in": "r²SCAN", "starting_structure": "a calculated one from the Open Quantum Materials Database"}, "values": {"conductivity_W_per_m_K": 5.1, "conductivity_by_axis_W_per_m_K": {"a": 5.2, "b": 5.2, "c": 5.0}, "isotopically_pure_conductivity_W_per_m_K": 5.1, "conductivity_in_100_nm_grains_W_per_m_K": 4.0, "conductivity_by_axis_within_one_100_nm_grain_W_per_m_K": {"a": 3.9, "b": 3.9, "c": 4.1}, "frequency_below_which_heat_is_carried_in_100_nm_grains_cm-1": {"50%": 87, "90%": 438}, "percent_of_heat_by_the_lowest_three_branches_in_100_nm_grains": 55, "lattice_thermal_diffusivity_mm2_per_s": 1.7, "isochoric_heat_capacity_MJ_per_m3_K": 3.0, "heat_carriers": {"median_free_path_nm": 15, "median_speed_km_per_s": 2.8, "median_lifetime_ps": 5.2, "percent_of_heat_capacity_that_carries_half_the_heat": 1.5}, "frequency_below_which_heat_is_carried_cm-1": {"50%": 70, "90%": 323}, "percent_of_heat_by_frequency_cm-1": {"0 to 100": 67, "100 to 200": 15, "200 to 300": 7, "300 to 400": 3, "400 to 500": 1, "500 to 600": 0, "600 to 700": 2, "700 to 800": 4, "over 800": 1}, "percent_of_heat_by_branch": {"1": 24, "2": 26, "3": 14, "4": 6, "5": 5, "6": 3, "7 to 42": 22}, "modes_that_carry_the_most_heat": [{"branch": 2, "at": "q = (1/7, 0, 0)", "equivalent_wavevectors": 4, "frequency_cm-1": 22, "speed_km_per_s": 3.1, "lifetime_ps": 75, "percent_of_heat": 4.7}, {"branch": 1, "at": "q = (1/7, 0, 0)", "equivalent_wavevectors": 4, "frequency_cm-1": 21, "speed_km_per_s": 2.8, "lifetime_ps": 69, "percent_of_heat": 3.7}, {"branch": 1, "at": "q = (1/7, 0, 1/11)", "equivalent_wavevectors": 8, "frequency_cm-1": 30, "speed_km_per_s": 2.7, "lifetime_ps": 35, "percent_of_heat": 3.1}, {"branch": 3, "at": "q = (1/7, 0, 0)", "equivalent_wavevectors": 4, "frequency_cm-1": 39, "speed_km_per_s": 5.1, "lifetime_ps": 14, "percent_of_heat": 2.4}, {"branch": 2, "at": "q = (1/7, 1/7, 1/11)", "equivalent_wavevectors": 8, "frequency_cm-1": 47, "speed_km_per_s": 3.6, "lifetime_ps": 18, "percent_of_heat": 2.4}, {"branch": 2, "at": "q = (1/7, 1/7, 0)", "equivalent_wavevectors": 4, "frequency_cm-1": 42, "speed_km_per_s": 3.9, "lifetime_ps": 26, "percent_of_heat": 2.3}, {"branch": 2, "at": "q = (1/7, 0, 1/11)", "equivalent_wavevectors": 8, "frequency_cm-1": 39, "speed_km_per_s": 3.7, "lifetime_ps": 12, "percent_of_heat": 1.9}, {"branch": 1, "at": "q = (1/7, 1/7, 0)", "equivalent_wavevectors": 4, "frequency_cm-1": 31, "speed_km_per_s": 3.0, "lifetime_ps": 35, "percent_of_heat": 1.9}], "heat_capacity_weighted_anharmonic_linewidth_percent_of_frequency": 3.1, "cubic_forces_at_classical_thermal_displacements_percent_of_harmonic": 20, "four_phonon_percent_of_heat_carrying_phonons_scattering": 11, "tunnelling_percent_of_conductivity": 9}, "ground_state": {"method": "r²SCAN", "program": "dft", "energy_above_hull_meV_per_atom": 15, "magnetic_order": "none"}, "notes_on_the_results": {"notes": ["The conductivity would be 11% higher without four-phonon scattering, and 1% lower in the relaxation-time approximation.", "Our own correction for the longest sound waves, which phono3py's mesh samples poorly, gives 11% of the conductivity.", "The grains' walls are taken to scatter every phonon. The conductivity in grains includes 0.44 W/(m K) of tunnelling, which was calculated again with the walls' scattering added to the modes' widths. The values by axis within one grain include tunnelling.", "Tunnelling isn't calculated again for the mean values without four-phonon scattering and with one isotope of each element, but is held at 0.44 W/(m K).", "By the fitted force constants, the lowest optical mode at Γ is 79 cm⁻¹, moving the atoms mostly perpendicular to c, with 69% of its kinetic energy on Ta, 17% on As and 13% on O; and the lowest mode of the waves that double the cell, at Z, is 55 cm⁻¹, moving the atoms mostly perpendicular to c, with 46% of its kinetic energy on Ta, 29% on As and 25% on O (23% on O2). A mode can be low because its atoms are heavy, so these shares needn't show which atom is held most loosely.", "A separate calculation of its harmonic spectrum, by frozen waves, found no imaginary mode at its own wavevectors.", "The remaining notes are on the crystal's structure and ground state.", "The crystal lies 15 meV per atom above another structure of this formula, one from our own calculations in space group Cmc2_1."]}, "run_times": {"this_property": ["Drawing of randomly displaced supercells: 3 s on 4 vCPUs (Intel Xeon).", "r²SCAN single point, 54 runs: from 10 s (56 atoms, 4 k-points) to 43 s (70 atoms, 4 k-points) on 4 vCPUs, summing to 22 min.", "r²SCAN single point, 50 runs: from 4 s (70 atoms, 6 k-points) to 19 s (70 atoms, 10 k-points) on 16 vCPUs, summing to 6.5 min.", "r²SCAN DFPT permittivity and Born charges with their ground state (14 atoms, 48 k-points, further k-points of its own for the field's response): 26 s on 16 vCPUs (Intel Xeon).", "phono3py and FourPhonon, phonon Boltzmann transport with three-phonon scattering and randomly sampled four-phonon processes, after a fit of force constants to given forces (14 atoms, 539 three-phonon q-points): 4.0 min on 16 vCPUs (AMD EPYC).", "Together these used 4.4 vCPU-hours."]}}